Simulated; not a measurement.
{"formula": "Na3TlCe2Se6", "space_group": "C2/m", "property": "orbital make-up of the electronic states", "method": {"name": "r²SCAN+rVV10, with Löwdin's projections of the states", "program": "our DFT code", "known_error": "In our tests on 61 crystals, our DFT code and VASP agreed within 0.05 eV on a centre and 1 point on a share nine times in ten, but another choice of orbitals often changes a share by 10 to 60% of itself, and typically moves a centre by 0.1 eV, or by 0.3 for an early metal's d and 0.7 for a metal's p."}, "notes": ["Our DFT code projects the states on free atoms' orbitals, made orthogonal by Löwdin's method, and our own script averages over energy, so counts and shares are approximate.", "A shell's centre is the mean energy of the middle 80% of its filled states, over all its element's atoms, and its marks are the means around their 10% and 90% points. Its count includes its share of the bonds, so a formally empty shell has one too.", "Energies are from the Fermi level, and states are counted down to −12 eV, or −17 for Tl 6s, Tl 6p, Ce 5d and Se 4p. A shell may have gaps between its marks, so its centre is a mean and needn't be a level. Weight in a distant band can pull a mark far out, and the centre too.", "Densities of states are of both spins, and are converged to about 5%, except beside narrow peaks and in dips. Those at the Fermi level are averaged over about 0.1 eV, so beside a steep edge they take in its tail.", "The rest of the states lies in shells that aren't named, such as most elements' outer s, or in no orbital, as between the atoms. Most metals' empty p shells aren't projected on, so their neighbours' counts and shares take in part of that weight.", "The d shell of Ce is wide enough to take in part of the neighbours' states, so its weight in the filled states and at the Fermi level can be too high.", "These states are calculated without spin–orbit coupling, which would split Ce 4f, Se 4p and Tl 6p.", "The remaining notes are on the crystal's structure and ground state.", "r²SCAN leaves the 4f electron of trivalent Ce at the Fermi level, which can make an insulator a metal. A partly filled 4f shell has several states in r²SCAN, and a calculation can end in one that is up to 0.1 eV per atom above the lowest.", "r²SCAN+rVV10 can give a metal moments that are too large, or that the real one lacks, and can choose the wrong order."], "caution": "The crystal's structure or ground state is in some doubt; see the notes after the results.", "values": {"filled_shells": {"Tl 6s": {"electrons_per_atom": 1.4, "centre_eV": -5.87, "lower_mark_eV": -8.2, "upper_mark_eV": -1.5}, "Tl 6p": {"electrons_per_atom": 1.4, "centre_eV": null, "lower_mark_eV": null, "upper_mark_eV": -2.2}, "Ce 5d": {"electrons_per_atom": 1.9, "centre_eV": null, "lower_mark_eV": null, "upper_mark_eV": -1.8}, "Ce 4f": {"electrons_per_atom": 1.1, "centre_eV": -0.45, "lower_mark_eV": -1.9, "upper_mark_eV": 0.0}, "Se 4p": {"electrons_per_atom": 4.7, "centre_eV": -2.31, "lower_mark_eV": -3.5, "upper_mark_eV": -1.3}}, "states_at_the_fermi_level_per_eV_per_atom": null, "mean_states_per_eV_per_atom_in_ranges_from_the_fermi_level": {"−1.5 to 0 eV": 0.42, "−0.3 to 0 eV": 0.56, "0 to 0.3 eV": 0.4, "0 to 1.5 eV": 0.6}, "shares_at_the_fermi_level_percent": {"Ce 4f": 76, "Se 4p": 12, "Tl 6s": 8, "Ce 5d": 2, "the rest": 2}, "states_at_the_fermi_level_per_eV_per_atom_of_its_element": null}, "structure": {"cell": {"a": 18.505, "b": 4.198, "c": 8.426, "beta": 103.47}, "sites": [["Na", "2a", 0, 0, 0], ["Na", "4i", 0.3363, 0, 0.6703], ["Tl", "2c", 0, 0, 0.5], ["Ce", "4i", 0.3351, 0, 0.1768], ["Se", "4i", 0.1699, 0, 0.0721], ["Se", "4i", 0.1677, 0, 0.5861], ["Se", "4i", 0.4983, 0, 0.2558]], "relaxed_in": "r²SCAN+rVV10", "starting_structure": "a calculated one from the Alexandria database"}, "ground_state": {"method": "r²SCAN+rVV10", "program": "our DFT code", "energy_above_hull_meV_per_atom": 37, "magnetic_order": "antiferromagnetic", "kind_of_order_is_decided_in_this_method": false}, "notes_on_the_results": {"notes": ["Part of Tl 6p lies far down, among the s bands, which pull its lower mark down to −12.7 eV, and can pull its centre too, which comes out at −5.03 eV, so neither is given as a value.", "Part of Ce 5d lies far down, among the s bands, which pull its lower mark down to −11.7 eV, and can pull its centre too, which comes out at −3.56 eV, so neither is given as a value.", "No value is given for the states at the Fermi level, since the states vary too steeply with energy there for an average to describe them.", "Within 1.5 eV of the Fermi level the density of states, per eV and atom and averaged over about 0.1 eV, is highest (3.19) at the upper end of that range. Unaveraged, it is under 0.002, as in a gap or a very light band, from about −1.06 to −0.16 eV.", "The remaining notes are on the crystal's structure and ground state.", "The magnetic order is undecided, since the states that were compared may fill their orbitals differently."]}, "run_times": {"this_property": ["Our DFT code, r²SCAN+rVV10 single point with density of states (24 atoms, 100 k-points, 8×8×8 k-mesh for the density of states, spin-polarised): 9.8 min on 16 vCPUs (Intel Xeon)."]}}